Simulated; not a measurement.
{"subject": "Segregation of Al in place of Si to the Σ3 (112)[1-10] symmetric tilt boundary of CoSi2 (fluorite)", "series": ["Guests in place of Si at the Σ3 (112)[1-10] symmetric tilt boundary of CoSi2 (fluorite), in which the guest changes", "Al in place of Si at the grain boundaries of CoSi2 (fluorite), in which the boundary changes"], "method": "Plane-wave PAW r²SCAN in our DFT code, at a cutoff of 510 eV, with no spin–orbit coupling, zero-point energy or entropy. The periodic cell has 198 sites and one guest for every 1.04 nm² of the boundary, 9.2 Å from its images. Its size is fixed, and its second boundary, whose atoms are held, is 12.1 Å away. The learned potential PET-MAD proposed forms at the boundary from 91 starts. r²SCAN relaxed 7 of those forms, mostly the likeliest to be lowest. The perfect crystal, in a cell of 96 sites, was searched likewise. Throughout, the perfect crystal included, the guest replaces one Si atom. It may prefer another sort of site, which isn't compared here. A guest beside a vacancy wasn't tried, and a large one may lie lower there. Relaxations ran to 0.015 eV/Å, looser than the program's default, on 4 k-points with a Gaussian smearing of 0.25 eV. Each energy is a single point on 24 k-points, at a smearing of 0.15 eV, with a search for lower electronic states, extrapolated to no smearing. In those the program solves a few k-points and interpolates to the rest, which isn't its default, and the search's trials take a coarser mesh. The other cells' meshes are about as dense. The other methods are such single points on r²SCAN's lowest structures, scaled to their own volume of CoSi2: PBEsol (390 eV, lengths × 0.9993) and RPBE (390 eV, lengths × 1.0144). Neighbours are an element's atoms up to 1.25 times as far as its nearest. A segregation energy is a form's energy less that of the guest's lowest form in the perfect crystal, so a negative one means that the boundary binds it. Whether the guest would dissolve or precipitate isn't tested.", "known_errors": "In our tests on 6 cases in conducting compounds, twice the area moved the lowest segregation energy by 0.03 eV on average (3% of the mean size, and at most 0.05 eV), and the change in the work of separation by 0.02 eV on average (2% of the mean size, and at most 0.03 eV). Harder searches on other potentials found a form over 0.05 eV lower, in the bulk or at the boundary, in 1 of 20 random cases, and on the faces in 1 of 20. The wider cells were of NiAl, RuAl and TiN, the searches were in those, ZrN and TaN, and neither had a silicide or an antisite. ", "lab_check": "Too few measurements could be compared to pass or fail our segregation energies in conducting compounds. Against the only one, a loosely measured free energy in NiAl, r²SCAN bound the guest too strongly, by 438% of the measured size.", "clean_boundary": {"method": "r²SCAN", "crystal": "fluorite", "sigma": 3, "disorientation_deg": 60.0, "energy_J_m2": 0.712, "excess_volume_A": 0.14, "work_of_separation_J_m2": 3.52, "roomiest_hole_radius_A": 2.33, "roomiest_hole_radius_in_the_bulk_A": 2.3, "repeat_in_coincidence_cells": 1, "found_by": "A search of 869 trials on interatomic potentials, ranked by the learned PET-MAD, varied the grains' slide, the boundary's number of atoms and its repeat, at the crystal's composition. r²SCAN relaxed the lowest candidates, and this is the lowest of those that ended soundly, or the simplest that ties with it."}, "in_the_perfect_crystal": [{"form": "in place of Si", "r²SCAN": {"site_without_the_guest": {"neighbours": "4 Co at a mean 2.30 Å and 6 Si at a mean 2.66 Å", "Voronoi_volume_A3": 13.5}, "guest_to_neighbours_A": {"Co": [2.37, 2.37, 2.37, 2.37], "Si": [2.65, 2.66, 2.66, 2.66, 2.66, 2.66]}, "guest_Voronoi_volume_A3": 13.9, "largest_move_of_the_host_A": 0.07, "guest_Bader_charge_e": 2.2}}], "at_the_boundary": [{"form": "in place of Si, 1.3 Å from the plane", "such_places_per_nm2": 2.89, "r²SCAN": {"site_without_the_guest": {"neighbours": "4 Co at a mean 2.36 Å and 6 Si at a mean 2.60 Å", "Voronoi_volume_A3": 13.2}, "guest_to_neighbours_A": {"Co": [2.34, 2.45, 2.5, 2.5, 2.86], "Si": [2.49, 2.6, 2.6, 2.62, 2.62, 2.71]}, "guest_Voronoi_volume_A3": 13.7, "largest_move_of_the_host_A": 0.1, "guest_Bader_charge_e": 2.2, "segregation_energy_eV": -0.58}}, {"form": "in place of Si, on the plane (the roomiest site)", "such_places_per_nm2": 2.89, "r²SCAN": {"site_without_the_guest": {"neighbours": "3 Co at a mean 2.29 Å and 5 Si at a mean 2.64 Å", "Voronoi_volume_A3": 15.8}, "guest_to_neighbours_A": {"Co": [2.33, 2.4, 2.57], "Si": [2.51, 2.64, 2.64, 2.85, 2.89, 2.89]}, "guest_Voronoi_volume_A3": 17.0, "largest_move_of_the_host_A": 0.37, "guest_Bader_charge_e": 2.0, "segregation_energy_eV": -0.54}}, {"form": "in place of Si, 2.1 Å from the plane", "such_places_per_nm2": 2.89, "r²SCAN": {"site_without_the_guest": {"neighbours": "4 Co at a mean 2.35 Å and 6 Si at a mean 2.62 Å", "Voronoi_volume_A3": 13.4}, "guest_to_neighbours_A": {"Co": [2.37, 2.37, 2.4, 2.54], "Si": [2.52, 2.57, 2.57, 2.67, 2.68, 2.68]}, "guest_Voronoi_volume_A3": 13.8, "largest_move_of_the_host_A": 0.08, "guest_Bader_charge_e": 2.22, "segregation_energy_eV": -0.3}}, {"form": "in place of Si, 0.1 Å from the plane (the tightest site)", "such_places_per_nm2": 2.89, "r²SCAN": {"site_without_the_guest": {"neighbours": "5 Co at a mean 2.35 Å and 6 Si at a mean 2.77 Å", "Voronoi_volume_A3": 13.2}, "guest_to_neighbours_A": {"Co": [2.37, 2.37, 2.43, 2.43, 2.51], "Si": [2.59, 2.59, 2.61, 2.78, 2.96, 2.96]}, "guest_Voronoi_volume_A3": 13.7, "largest_move_of_the_host_A": 0.16, "guest_Bader_charge_e": 2.12, "segregation_energy_eV": -0.26}}, {"form": "in place of Si, 2.3 Å from the plane", "such_places_per_nm2": 2.89, "r²SCAN": {"site_without_the_guest": {"neighbours": "4 Co at a mean 2.33 Å and 6 Si at a mean 2.65 Å", "Voronoi_volume_A3": 13.5}, "guest_to_neighbours_A": {"Co": [2.35, 2.39, 2.39, 2.48], "Si": [2.59, 2.6, 2.62, 2.62, 2.7, 2.75]}, "guest_Voronoi_volume_A3": 13.9, "largest_move_of_the_host_A": 0.09, "guest_Bader_charge_e": 2.2, "segregation_energy_eV": -0.24}}, {"form": "in place of Si, 1.0 Å from the plane", "such_places_per_nm2": 2.89, "r²SCAN": {"site_without_the_guest": {"neighbours": "4 Co at a mean 2.40 Å and 6 Si at a mean 2.68 Å", "Voronoi_volume_A3": 14.1}, "guest_to_neighbours_A": {"Co": [2.38, 2.38, 2.39, 2.7], "Si": [2.47, 2.68, 2.68, 2.72, 2.78, 2.8]}, "guest_Voronoi_volume_A3": 14.6, "largest_move_of_the_host_A": 0.17, "guest_Bader_charge_e": 2.12, "segregation_energy_eV": -0.23}}], "lowest_form": {"segregation_energy_eV": {"r²SCAN": -0.58, "PBEsol": -0.49, "RPBE": -0.47}, "agreement": "The methods agree on the sign. In r²SCAN, PBEsol and RPBE the boundary binds the guest. They span 0.11 eV, or 19% of the largest.", "second_code": "On the same structures and the relaxations' k-points, VASP's r²SCAN differs from our DFT code's by -0.001 eV, or 0.2% of the value."}, "cohesion": {"method": "The cell is parted at the weakest cut that was found for the clean boundary (others may be as weak) by 13 Å of vacuum, with a dipole correction, and relaxed. The change in the work of separation is the guest's energy on the faces less that in its lowest form at the boundary (Rice and Wang's measure), so a positive one strengthens it and a negative one embrittles it. This is ideal brittle parting, with no plasticity, and it matters only as far as the guest gathers there. r²SCAN relaxed 4 of the potential's forms on the faces.", "lab_check": "Too few measurements could be compared to pass or fail our changes to cohesion in conducting compounds. r²SCAN had the right sign for 0 of 2 guests that mechanical tests find to strengthen NiAl's boundaries, or for 2 of 2 with the guest left where the cut finds it. No other compound was checked.", "doubts": ["Some of these results are doubtful; see the notes after them."], "with_the_guest_in_its_lowest_form_on_or_just_under_either_face": {"form": "in place of Si, 0.9 Å beneath the outermost plane of a face that ends in Si, though open to the vacuum", "r²SCAN": {"site_without_the_guest": {"neighbours": "2 Co at a mean 2.22 Å and 5 Si at a mean 2.61 Å"}, "guest_to_neighbours_A": {"Co": [2.3, 2.3], "Si": [2.65, 2.66, 2.67, 2.7, 2.7]}, "largest_move_of_the_host_A": 0.11, "guest_Bader_charge_e": 1.84, "change_in_work_function_eV": -0.07, "segregation_energy_eV": -0.59}, "change_in_work_of_separation_eV_per_guest": {"r²SCAN": -0.01, "PBEsol": -0.03, "RPBE": 0.06}, "at_this_coverage": {"r²SCAN": {"J_m2": 0.0, "percent_of_the_clean_work": 0.0}}, "agreement": "In RPBE it raises the work of separation of the boundary. In r²SCAN and PBEsol the value is within 0.05 eV of zero. They span 0.09 eV, or 150% of the largest."}, "with_the_guest_left_where_that_cut_finds_it": "That cut misses the guest, which stays 2.0 Å under a face.", "notes_on_the_results": {"doubts": ["So its faces are metastable, and the value of a guest that disturbs them is unsure by up to about 0.9 eV."]}}, "structure": {"about": "The lowest form at the boundary, relaxed in r²SCAN, in Å, from the guest outwards. The boundary is normal to z.", "cell": [[11.276, 0.0, 0.0], [0.0, 9.207, 0.0], [0.0, 0.0, 24.144]], "atoms": "Al 0.00 0.00 0.00; Co 0.00 -0.64 -2.25; Co 0.00 2.45 0.07; Si 0.00 -0.65 2.41; Co -1.96 -1.06 1.13; Co 1.96 -1.06 1.13; Si 1.92 1.38 1.09; Si -1.92 1.38 1.09; Si 1.88 -1.39 -1.19; Si -1.88 -1.39 -1.19; Si 0.00 1.67 -2.13; Co 0.00 1.67 2.32; Si 0.00 -2.93 -2.17; Si 3.77 -0.02 -0.05; Si -3.77 -0.02 -0.05; Si 1.88 0.15 -3.30; Si -1.88 0.15 -3.30; Si 1.88 3.14 -1.06; Si -1.88 3.14 -1.06; Si 1.89 -3.41 1.26; Si -1.89 -3.41 1.26; Co 1.89 -3.67 -0.98; Co -1.89 -3.67 -0.98; Si 1.90 -2.06 3.36; Si -1.90 -2.06 3.36; Co 3.76 -0.63 -2.22; Co -3.76 -0.63 -2.22; Co 3.77 2.35 0.06; Co -3.77 2.35 0.05; Co -1.88 2.45 -3.22; Co 1.88 2.45 -3.22; Si 0.00 -4.52 -0.12; Si 3.78 -0.55 2.43; Si -3.78 -0.55 2.43; Si 0.00 3.99 2.20; Si 0.00 0.95 4.48; Si 0.00 -1.40 -4.40; Si 1.86 2.49 3.44; Si -1.86 2.49 3.44; Si -3.76 1.66 -2.16; Si 3.76 1.66 -2.16; Co 0.00 -1.39 4.49; Co -3.76 1.76 2.41; Co 3.76 1.76 2.41; Si 3.76 -2.93 -2.17; Si -3.76 -2.93 -2.17; Si 0.00 3.20 -4.31; Co 0.00 -3.71 -4.30; Si 0.00 -3.67 4.44; Co 1.87 -4.40 3.26; Co -1.88 -4.40 3.26; Si -1.88 -4.46 -3.21; Si 1.88 -4.46 -3.21; Co -1.88 -0.63 -5.48; Co 1.88 -0.63 -5.48; Co -5.64 -1.03 1.09; Si 5.64 1.36 1.12; Si 3.76 -4.56 -0.12; Si -3.76 -4.56 -0.12; Si 1.88 -0.58 5.60; Si -1.88 -0.58 5.60; Si 5.64 -1.40 -1.20; Si 3.76 4.02 2.22; Si -3.76 4.02 2.22; Si -3.76 -1.40 -4.39; Si 3.76 -1.40 -4.39; Si -1.88 1.67 -5.40; Si 1.88 1.67 -5.40; Si 3.76 0.97 4.52; Si -3.76 0.97 4.52; Co 3.77 -1.37 4.50; Co -3.77 -1.37 4.50; Co 1.87 1.73 5.59; Co -1.87 1.73 5.59; Si -1.88 -2.94 -5.41; Si 1.88 -2.94 -5.41; Si 5.64 3.13 -1.06; Si 5.64 0.15 -3.31; Si -3.76 3.20 -4.32; Si 3.76 3.20 -4.32; Si 0.00 0.11 -6.58; Si 5.64 -3.41 1.25; Co 5.64 -3.67 -0.98; Co -3.76 -3.70 -4.31; Co 3.76 -3.70 -4.31; Si 5.64 -2.04 3.35; Si 3.75 -3.66 4.44; Si -3.75 -3.66 4.44; Co 0.00 2.42 -6.48; Co -5.64 2.45 -3.23; Si 0.00 -2.11 6.66; Si -5.64 2.51 3.47; Si 1.88 4.05 5.50; Si -1.88 4.05 5.50; Si 0.00 2.49 6.67; Si -3.76 0.11 -6.58; Si 3.76 0.11 -6.58; Co 5.64 -4.37 3.26; Si 0.00 -4.47 -6.47; Co -3.76 2.42 -6.48; Co 3.76 2.42 -6.48; Si -5.64 -4.46 -3.21; Co -5.64 -0.63 -5.48; Si -3.76 -2.10 6.67; Si 3.76 -2.10 6.67; Co 0.00 -4.41 6.60; Si 5.64 -0.56 5.61; Si -1.88 -1.39 -7.64; Si 1.88 -1.39 -7.64; Si -5.64 1.67 -5.41; Si -1.88 0.96 7.75; Si 1.88 0.96 7.75; Si 3.75 2.50 6.67; Si -3.75 2.50 6.67; Co 1.88 -1.34 7.77; Co -1.88 -1.34 7.77; Co 5.64 1.75 5.61; Si -5.64 -2.94 -5.41; Si -1.88 3.20 -7.56; Si 1.88 3.20 -7.56; Co -1.88 -3.67 -7.58; Co 1.88 -3.67 -7.58; Si -1.88 -3.64 7.69; Si 1.88 -3.64 7.69; Si -3.76 -4.47 -6.48; Si 3.76 -4.47 -6.48; Si 0.00 1.66 -8.62; Co -3.76 -4.41 6.60; Co 3.76 -4.41 6.60; Co 0.00 -0.67 -8.83; Si 5.64 4.06 5.51; Si 0.00 -0.57 8.86; Co 0.00 1.72 8.85; Si 0.00 -3.00 -8.73; Si -3.76 1.66 -8.62; Si 3.76 1.66 -8.62; Si -5.64 -1.39 -7.64; Co -3.76 -0.67 -8.83; Co 3.76 -0.67 -8.83; Si -3.76 -0.57 8.86; Si 3.76 -0.57 8.86; Si -5.64 0.97 7.76; Si 0.00 4.03 8.78; Co -5.64 -1.34 7.77; Co -3.75 1.72 8.85; Co 3.76 1.72 8.85; Si -5.64 3.20 -7.56; Si -3.76 -3.00 -8.73; Si 3.76 -3.00 -8.73; Si -1.88 0.15 -9.86; Si 1.88 0.15 -9.86; Co -5.64 -3.67 -7.58; Co -1.88 2.42 -9.68; Co 1.88 2.42 -9.68; Si -5.64 -3.64 7.69; Si -1.88 -2.10 9.91; Si 1.88 -2.10 9.91; Si -3.76 4.03 8.78; Si 3.76 4.03 8.78; Si -1.88 2.51 9.91; Si 1.88 2.51 9.91; Si -1.88 -4.47 -9.65; Si 1.88 -4.47 -9.65; Si 0.00 -1.63 -10.83; Co -1.88 -4.40 9.86; Co 1.88 -4.40 9.86; Si 0.00 1.05 11.01; Co 0.00 -1.35 11.09; Si 0.00 2.79 -10.98; Si -5.64 0.15 -9.86; Co -5.64 2.42 -9.68; Si 0.00 -3.63 10.89; Si -3.76 -1.63 -10.83; Si 3.76 -1.63 -10.83; Si -5.64 -2.10 9.91; Si -5.64 2.51 9.91; Co 0.00 -4.03 -10.96; Si -3.76 1.05 11.01; Si 3.76 1.05 11.01; Co -3.76 -1.35 11.09; Co 3.76 -1.35 11.09; Si -3.76 2.79 -10.98; Si 3.76 2.79 -10.98; Si -5.64 -4.47 -9.65; Si -3.76 -3.63 10.89; Si 3.76 -3.63 10.89; Si -1.88 -0.47 11.94; Si 1.88 -0.47 11.94; Co -5.63 -4.41 9.86; Co -3.76 -4.03 -10.96; Co 3.76 -4.03 -10.96; Co -1.88 1.82 -12.02; Co 1.88 1.82 -12.02; Si -1.88 4.19 12.04; Si 1.88 4.19 12.04; Si -5.64 -0.47 11.94; Co -5.64 1.82 -12.02; Si -5.64 4.19 12.04"}, "run_times": ["relaxations with the learned potential PET-MAD, which propose the guest's sites, 3 runs (96 to 198 atoms): 41 to 345 s each on 16 vCPUs (AMD EPYC, Intel Xeon).", "r²SCAN relaxation in our DFT code, 11 runs (96 to 198 atoms): 70 to 1,367 s each on 8 vCPUs (AMD EPYC, AMD EPYC 9755, Intel Xeon).", "r²SCAN single point, with a search for lower electronic states, in our DFT code, 2 runs (96 atoms): 477 to 539 s each on 8 vCPUs (AMD EPYC).", "PBEsol stresses of the perfect crystal, for its lattice, in our DFT code (3 atoms): 6 s on 16 vCPUs (AMD EPYC).", "PBEsol single point, with a search for lower electronic states, in our DFT code, 2 runs (96 atoms): 174 to 176 s each on 8 vCPUs (AMD EPYC).", "RPBE stresses of the perfect crystal, for its lattice, in our DFT code (3 atoms): 6 s on 16 vCPUs (AMD EPYC).", "RPBE single point, with a search for lower electronic states, in our DFT code, 2 runs (96 atoms): 163 to 285 s each on 8 vCPUs (AMD EPYC).", "r²SCAN single point, with a search for lower electronic states, in our DFT code, 7 runs (198 atoms): 947 to 3,025 s each on 16 vCPUs (AMD EPYC, Intel Xeon).", "PBEsol single point, with a search for lower electronic states, in our DFT code (198 atoms): 474 s on 16 vCPUs (AMD EPYC).", "PBEsol single point, with a search for lower electronic states, in our DFT code, 2 runs (198 atoms): 26 to 36 s each on one H200.", "RPBE single point, with a search for lower electronic states, in our DFT code (198 atoms): 426 s on 16 vCPUs (AMD EPYC).", "RPBE single point, with a search for lower electronic states, in our DFT code, 2 runs (198 atoms): 25 to 41 s each on one H200.", "r²SCAN relaxation in our DFT code (198 atoms): 17 s on one H200.", "r²SCAN relaxation in our DFT code, 5 runs (198 atoms): 189 to 358 s each on 16 vCPUs (AMD EPYC, Intel Xeon).", "r²SCAN single point, with a search for lower electronic states, in our DFT code (198 atoms): 78 s on one H200.", "r²SCAN single point, with a search for lower electronic states, in our DFT code, 2 runs (198 atoms): 79 to 80 s each on one H100.", "PBEsol single point, with a search for lower electronic states, in our DFT code, 2 runs (198 atoms): 33 to 55 s each on one H100.", "RPBE single point, with a search for lower electronic states, in our DFT code, 2 runs (198 atoms): 35 to 37 s each on one H100."]}